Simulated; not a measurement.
{"film": "amorphous In–Ga–Zn oxide (In:Ga:Zn = 2:1:2)", "defect": "an oxygen vacancy", "series": "Oxygen vacancies in amorphous In–Ga–Zn oxide (In:Ga:Zn = 2:1:2), from site to site", "method": "Plane-wave PAW DFT in our DFT code, at the one k-point (¼, ¼, ¼) and at the film's own fixed lattice. r²SCAN found the structures, with the middle of a smooth cutoff at 330 eV in the searches and then at 540 eV. HSE06, DD-PBE0 and HISS are single points at those structures, at 510 eV. DD-PBE0 has 1/ε∞ = 0.265 of exact exchange, by the film's calculated ε∞, and HISS is a double range-separated hybrid. An even number of electrons was relaxed without spin, and then tested for a lower magnetic state in r²SCAN, but in the hybrids only at saddles with a narrow gap. \"HSE06, relaxed\" is no single point, but has each structure converged again in HSE06. At each charge DFT relaxed starting structures about the site, and for a full shell that stayed there a learned potential proposed more. The lowest form at the site was taken, which needn't be the lowest in the cell. Where hops were searched, it then settled, step by step, into any lower minimum that it reaches with its electrons kept, either over less than 0.2 eV or, if that minimum is no hop away, by a way no higher than its lowest hop. Values are for the settled form unless they say otherwise. A vacancy lies at that O site of the perfect film which is left over when all O are matched to those by the least movement, so it can move while trapped electrons stay on some of the same metals. An ionised one often settles at another site, and its main level then includes that move. Annealing, which wasn't done, would let an ionised one find lower sites and the glass close up further about it, and so raise its levels. A formation energy has the Fermi level at the conduction edge, counts O from ½O₂ and H from ½H₂ at rest, and has Kumagai and Oba's correction for a charge's images. A level (q/q′) is the Fermi level at which those charges tie. Levels are counted from the same method's conduction edge in the perfect cell, with its atoms at rest, so a negative one is in the gap and a positive one in the band. That edge is at Γ, from a 2×2×2 mesh. Electrons that spread over more than a quarter of the atoms are the band's, and give no value. Atoms' shares and charges, lengths and harmonic wavenumbers are r²SCAN's. A free energy adds the ideal gas and three modes for each atom that comes or goes, and no other change in the film's vibrations or edges. To see whether the glass itself had relaxed, each full shell's form was undone, with any missing O put back in the best of up to 25 holes. A form one hop away wasn't, and may include such a gain. It's the end of one of the lowest few hops, and others may end lower. In, Ga and Zn count as bonded to O within 2.65, 2.35 and 2.5 Å, and to H within 2.45, 2.2 and 2.25. A bond to O is broken or made if it passes that by 0.15 Å on both sides. Coordinates are in Å from the O, the vacant site, the H or the middle of two H.", "film's_making": "The film is modelled by 7 cubic, periodic and stoichiometric cells of 161 atoms, with no surface and no hydrogen of their own. A learned potential cooled each from a melt, at 10 K/ps from 1,900 to 700 K, at no pressure. 1 more of this film's cells was dropped for beginning to crystallise. r²SCAN relaxed the cells to zero pressure, though a cube keeps a shear stress of about 1 GPa, and aged them: it put a vacancy (neutral, and +2) or a proton at each O, or a hydride beside each metal atom, relaxed, undid that and relaxed again, and kept any form that was over 0.04 eV lower with no O–O or metal–metal bond. A wider search can still find lower ones. A sputtered or ALD film isn't made so, and its structure may differ.", "known_errors": "At 34 sites r²SCAN's search was repeated with twice the effort and another seed. Of their 60 forms, 49 kept their energy within 0.05 eV. Seven came out lower, by up to 0.4 eV (about 30% of r²SCAN's gap), and four higher, by up to 0.75. Forms in five compositions were relaxed again in cells eight times as large, in r²SCAN at the lower cutoff and with no new search. Some bare vacancies then gave their electrons to the band, and fell by 0.4 to 1.5 eV (30% of r²SCAN's gap or more), so the small cell can hold forms that a film wouldn't. They were all three neutral ones whose filled level lay within 0.3 eV of the conduction edge, three of 13 from there to 0.7, and seven of nine at +1 within 0.6, but none of 13 deeper forms. With electrons kept at the defect, 39 levels moved by 0.05 eV (root mean square; 4% of that gap), and 81 formation energies by 0.06, but 20 others, in which more than five atoms move over 0.5 Å, by 0.18 (15%). At the same structures, 16 r²SCAN levels differed in VASP by 0.04 eV, and 40 formation energies by 0.07 (root mean squares; 3 and 5% of the gap). From each method's conduction edge, 29 levels lay on average 0.57 eV higher in r²SCAN than in the RPA with G₀W₀'s edge, and 0.40 higher in HSE06 (19 and 14% of G₀W₀'s gap). DD-PBE0's and HISS's differed from the RPA's by 2 and 5% of it (root mean squares), though their gaps are 17% wider. Where the ionised vacancy barely stays at its site, how far it settles depends on the search. ", "lab_check": "We found no measured thermodynamic level or formation energy of this defect in an amorphous film, so those and their trends with composition are unchecked. In crystalline ZnO, each method makes the vacancy deep, with no stable +1 charge, as is observed. Its filled level's depth there was 32% (1.0 eV) less than its absorption peak's energy in HSE06, which misses our bar of 0.8 eV, and 9 to 11% less in DD-PBE0 and HISS. With no bar set, 53 neutral vacancies' filled levels in amorphous InGaZnO₄ were compared with the mean optical depths of states in two sorts of transistor, which were put down to vacancies only by comparison with DFT. On average HSE06's were 17 and 31% too shallow, DD-PBE0's 36 and 13% too deep, and HISS's within 15%. HSE06's gap of amorphous InGaZnO₄ is 21% under measured ones, and DD-PBE0's and HISS's are 8 to 9% over.", "cell": {"atoms": "In28 Ga14 Zn28 O91", "side_Å": 12.76, "film's_density_g/cm³": 6.03}, "site": "cell 5, site 159 (GaZn3), an O that was chosen at random, apart from its cell's others", "that_O_in_the_perfect_film": {"its_metals_(and_how_many_O_each_has)": "Ga at 1.90 Å (5 O), Zn at 2.05 Å (4 O), Zn at 2.05 Å (5 O), Zn at 2.05 Å (4 O)", "Bader_charge_e": -1.28, "electron's_potential_energy_over_the_mean_at_O_eV": 0.01, "atoms_within_3.5_Å_xyz": "O 0.00 0.00 0.00; Ga -0.92 -1.37 -0.95; Zn 2.04 -0.13 -0.15; Zn 0.03 0.27 2.03; Zn -1.35 1.42 -0.60; O -2.01 0.00 -1.87; O 2.05 0.28 1.82; O -2.27 -0.30 1.65; O 0.56 -2.96 -0.10; O -0.14 -1.63 -2.65; O 1.08 0.77 -2.86; O -0.37 2.98 -1.29; O -0.18 -1.52 2.91; O 2.83 1.80 -0.39; O 2.78 -1.49 -1.34; Zn 0.81 -2.81 1.79; O -2.37 -2.45 -0.55"}, "cell's_gap_eV": {"r²SCAN": 1.16, "HSE06": 2.26, "DD-PBE0": 3.1, "HISS": 3.17, "HSE06, relaxed": 2.3}, "calculated_static_permittivity_in_the_correction": 13.2, "charges": [{"charge": "+2", "starting_structures": "29, of which 5 went to another place or bonding", "has_settled_at_another_O_site": {"its_metals_(and_how_many_O_each_has)": "Zn at 1.95 Å (4 O), Zn at 2.00 Å (4 O), Zn at 2.03 Å (5 O), In at 2.10 Å (5 O)", "Bader_charge_e": -1.28, "electron's_potential_energy_over_the_mean_at_O_eV": 0.16}, "from_the_chosen_site_Å": 2.75, "film's_change": {"furthest_move": "O by 2.63 Å", "move_over_0.5_Å": "5 O, 2 In and 1 Zn", "bonds_broken": "2 In–O and 2 Zn–O", "bonds_made": "2 In–O, 1 Ga–O and 4 Zn–O"}, "atoms_within_3.5_Å_xyz": "Zn 0.61 -0.67 1.70; O 0.37 -1.88 0.26; O 0.88 1.36 1.56; Zn -2.39 0.09 0.27; Zn -0.22 -0.28 -2.42; In 1.12 2.34 -0.26; O -2.03 -0.25 -1.65; O 0.79 1.51 -2.14; O -1.92 0.89 2.09; O -2.28 -1.70 1.15; Zn -1.29 -2.87 -0.05; O 2.77 -1.17 -1.15; Ga 1.95 -2.58 -0.28; O 2.71 -0.46 1.90", "formation_energy_eV": {"r²SCAN": 2.54, "HSE06": 2.69, "DD-PBE0": 3.44, "HISS": 3.69, "HSE06, relaxed": 2.76}, "of_which_the_images'_correction_in_r²SCAN_eV": 0.4, "a_lower_form_one_hop_away": {"hop": "the vacancy moves", "barrier_in_r²SCAN_eV": 0.73, "formation_energy_eV": {"r²SCAN": 1.85, "HSE06": 2.14, "DD-PBE0": 2.9, "HISS": 3.25, "HSE06, relaxed": 2.21}}, "formation_energy_at_the_chosen_site,_before_it_settles_eV": {"r²SCAN": 2.99, "HSE06": 3.13, "DD-PBE0": 3.86, "HISS": 4.02}}, {"charge": "+1", "starting_structures": "4, of which 4 gave electrons to the conduction band", "no_form": "r²SCAN found none here, and the hybrids weren't tried."}, {"charge": "0", "starting_structures": "35, of which 19 gave electrons to the conduction band", "trapped_electrons": {"of_the_highest_filled_level": "Zn with 3 O has 19% (and gains 0.53 e), Ga with 3 O has 17% (and gains 0.61 e)", "closest_of_those_metals": "Zn–Ga at 2.46 Å, against 3.54 in the perfect film"}, "film's_change": {"furthest_move": "Zn by 1.08 Å", "move_over_0.5_Å": "3 Zn", "bonds_broken": "3 Zn–O", "bonds_made": "1 In–O and 3 Zn–O"}, "atoms_within_3.5_Å_xyz": "Zn -0.22 -0.27 1.10; Ga -1.02 -1.26 -1.00; Zn -1.48 1.55 -0.79; O 1.68 0.36 1.55; Zn 2.59 -0.25 -0.05; O -2.27 -0.28 1.65; O -2.07 0.09 -1.94; O 1.05 0.72 -2.74; O -0.22 -1.62 -2.67; O -0.23 2.92 -1.09; O -0.12 -1.42 2.82; O 0.73 -3.16 -0.02; O 2.95 1.77 -0.40", "trapped_electrons'_Kohn–Sham_level_eV": {"r²SCAN": -0.44, "HSE06": -1.04, "DD-PBE0": -1.8, "HISS": -1.55, "HSE06, relaxed": -1.13}, "formation_energy_eV": {"r²SCAN": 4.21, "HSE06": 4.04, "DD-PBE0": 4.08, "HISS": 4.37, "HSE06, relaxed": 4.03}}], "level_(+2/0)_from_the_conduction_edge_eV": {"r²SCAN": 0.83, "HSE06": 0.68, "DD-PBE0": 0.32, "HISS": 0.34, "HSE06, relaxed": 0.63}, "that_level_with_the_lower_forms_one_hop_away_eV": {"r²SCAN": 1.18, "HSE06": 0.95, "DD-PBE0": 0.59, "HISS": 0.56, "HSE06, relaxed": 0.91}, "stable_charge_at_the_conduction_edge,_before_any_hop": {"r²SCAN": "+2", "HSE06": "+2", "DD-PBE0": "+2", "HISS": "+2", "HSE06, relaxed": "+2"}, "those_methods_agree_on_it": true, "levels_with_every_charge_at_the_chosen_site_eV": {"(+2/0)": {"r²SCAN": 0.61, "HSE06": 0.46, "DD-PBE0": 0.11, "HISS": 0.17}}, "note_on_the_runs": "A run of rough relaxations has up to four, with the time of all and the steps of the longest.", "run_times": ["rough r²SCAN relaxations of a search, in our DFT code, 43 runs (160 to 161 atoms): 73 to 650 s each on 8 vCPUs (AMD EPYC).", "relaxations with a learned potential, and not DFT, 2 runs (160 atoms): 3 s each on one shared H100.", "r²SCAN relaxation and single point, in our DFT code, 4 runs (160 to 161 atoms): 217 to 276 s each on 8 vCPUs (AMD EPYC).", "single points in HSE06, DD-PBE0, HISS, with the search for lower states, in our DFT code, 4 runs (160 to 161 atoms): 36 to 45 s each on one H200.", "HSE06 relaxation and single point, in our DFT code, 4 runs (160 to 161 atoms): 20 to 23 s each on one H200.", "rough r²SCAN relaxations of a search, in our DFT code (160 atoms): 247 s on 4 vCPUs (AMD EPYC).", "the molecule O₂ in each method, in our DFT code (2 atoms): 48 s on one H200.", "r²SCAN force constants by finite differences, in our DFT code (161 atoms): 233 s on 8 vCPUs (AMD EPYC).", "single points in r²SCAN, HSE06, DD-PBE0, HISS, with the search for lower states, in our DFT code (161 atoms): 113 s on one H200.", "single points in HSE06, with the search for lower states, in our DFT code (161 atoms): 37 s on one H200."]}